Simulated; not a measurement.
{"formula": "AcMn3Ga4O12", "space_group": "Im-3", "property": "magnetocrystalline anisotropy and orbital moments", "method": {"name": "r²SCAN with spin–orbit coupling, by second variation with a local stand-in for r²SCAN's exchange–correlation kernel in the spins' response", "program": "dft", "known_error": "Our tests hardly cover such a crystal, and so don't give its error."}, "notes": ["In the calculated order, spins are opposed in all of the Mn–Mn pairs at 3.73 Å and in none at 5.27 Å. The real crystal's pattern can be another.", "Spin–orbit coupling is added to the collinear state by second variation. In r²SCAN the spin moments within atomic spheres are Mn ±3.31 μB. This calculation leaves out the U, so its moments and gap differ from the ground state's. Without spin–orbit coupling, and on a rough k-mesh, the gap is about 2.9 eV.", "The crystal and its order are cubic, so to second order in the coupling no direction is favoured. The fourth-order constant that is left isn't calculated.", "Orbital moments are means over a site's atoms, within atomic spheres, in second variation, and positive where parallel to the atom's spin.", "The finest k-mesh has 27 points, with 223 empty bands and a smearing of 0.05 eV.", "The remaining notes are on the crystal's structure and ground state.", "In our tests on oxides, the gap in r²SCAN with a U missed measured ones by 0.5 eV on average, and was about as often too wide as too narrow.", "r²SCAN+U can choose the wrong magnetic order, or give one to a crystal that really has none."], "caution": "Some of these results are doubtful; see the notes after them.", "structure": {"cell": {"a": 7.456}, "sites": [["Mn", "6b", 0, 0.5, 0.5], ["Ga", "8c", 0.25, 0.25, 0.25], ["Ac", "2a", 0, 0, 0], ["O", "24g", 0, 0.1781, 0.3119]], "relaxed_in": "r²SCAN+U (U = 1.7 eV on Mn)", "starting_structure": "a calculated one from the Alexandria database"}, "values": {"anisotropy_constant_MJ_per_m3": null, "orbital_moments_μB": {"spins along a": {"Mn": -0.011}}}, "ground_state": {"method": "r²SCAN+U", "program": "dft", "energy_above_hull_meV_per_atom": 23, "magnetic_order": "antiferromagnetic"}, "notes_on_the_results": {"notes": ["These values may be far off, even in sign, since it is an insulator whose Mn has 4 of one spin's d orbitals, and none of the other's, over 80% full."]}, "run_times": {"this_property": ["r²SCAN single point with force-theorem magnetic anisotropy (40 atoms, 3×3×3 k-mesh, spin-polarised): 23 s on 16 vCPUs (AMD EPYC)."]}}